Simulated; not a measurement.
{"formula": "KCrO2", "space_group": "R-3m", "property": "magnetocrystalline anisotropy and orbital moments", "method": {"name": "r²SCAN with spin–orbit coupling, in the projected form, by second variation", "program": "dft", "known_error": "On insulators with first-row d³ or high-spin d⁵ ions in our tests, it missed the measured anisotropy by up to 0.35 meV per magnetic atom. On eight of those in the DFT code, second variation missed by up to 0.13 meV, which was half of that crystal's measured value, and gave the wrong sign for one with a tiny anisotropy. r²SCAN has no unique form for spins that can tilt. On 60 random magnets with small cells, in the DFT code but with older PAW data and coarser k-meshes, the spin–orbit part in its multicollinear form, which we trust less, differed from the projected form's by a median of 21%, and had the other sign for 6. In the projected form, second variation came within 10% of self-consistent runs for 56 of the 58 of those that had both."}, "notes": ["These values belong to the calculated collinear order, which may well not be the real one, and another order would have others.", "Spin–orbit coupling is added to the collinear state by second variation. In r²SCAN the spin moments within atomic spheres are Cr ±2.46 μB. This calculation leaves out the U, so its moments and gap differ from the ground state's. Without spin–orbit coupling, and on a rough k-mesh, the gap is about 2.7 eV.", "The anisotropy is for 0 K, and includes the dipolar energy. We haven't tested the orbital moments against measurements.", "The remaining notes are on the crystal's structure and ground state.", "In our tests on oxides, the gap in r²SCAN with a U missed measured ones by 0.5 eV on average, and was about as often too wide as too narrow.", "r²SCAN+U can choose the wrong magnetic order, or give one to a crystal that really has none."], "caution": "The crystal's structure or ground state is in some doubt; see the notes after the results.", "values": {"anisotropy_constant_MJ_per_m3": 0.17, "anisotropy_energy_meV_per_magnetic_atom": 0.051, "easy_axis": "c", "hard_axis": "[120]", "direction_is_clear_of_the_known_error": false, "orbital_moments_μB": {"spins along c": {"Cr": -0.025}, "spins along a": {"Cr": -0.021}}}, "structure": {"cell": {"a": 3.055, "c": 17.85}, "sites": [["K", "3a", 0, 0, 0], ["Cr", "3b", 0, 0, 0.5], ["O", "6c", 0, 0, 0.2236]], "relaxed_in": "r²SCAN+U (U = 1 eV on Cr)", "starting_structure": "a measured one from the Crystallography Open Database"}, "ground_state": {"method": "r²SCAN+U", "program": "dft", "energy_above_hull_meV_per_atom": 0, "magnetic_order": "antiferromagnetic"}, "notes_on_the_results": {"notes": ["In the calculated order, spins are opposed in 1/3 of the Cr–Cr pairs at 3.06 Å. The real crystal's pattern can be another.", "The easiest direction comes out as c. Spins along a cost 0.051 meV per magnetic atom more, and along [120], the hardest, 0.116. The barrier between the first two is K = 0.171 MJ/m³. In our tests on insulators semilocal functionals have missed by as much as this K, so which direction is easiest is in some doubt. The order has less symmetry than the crystal, and this is for the domain whose spins are reversed by the shortest step along [110] and kept by that along a.", "In meV per magnetic atom, the energy along a less that along c is made of +0.094 from spin–orbit coupling in second variation and −0.043 from the dipolar fields between the atoms (without a sample's shape). Half the change in each element's spin–orbit energy is K +0.000, Cr +0.092, O +0.002. That splits what two elements cause together equally between them, and would add up to the first part if second order were exact.", "Orbital moments are means over a site's atoms, projected on orthogonalised (Löwdin) atomic orbitals, in second variation, and positive where parallel to the atom's spin.", "The dipolar part is summed over the spin density of the run without spin–orbit coupling. It leaves out each atom's field on itself, taking an atom to be all the points that lie nearest to it. With touching spheres as the atoms, it would be −0.035 meV per magnetic atom, in place of −0.043.", "In its projected form, r²SCAN sees the spin density only along the direction that is being tested, so a tilt of the spins away from that direction has no exchange field.", "The finest k-mesh has 480 points, with a smearing of 0.05 eV. The directions are compared by their free energies at that smearing. The PAW data and the cutoff, of 594 eV, are the defaults of the DFT code.", "The remaining notes are on the crystal's structure and ground state.", "The lowest calculated mixture of competing phases rests on the fitted energy of Cr, with which that metal's compounds are usually off by 0.1 eV for each of its atoms, and seldom by over 0.3. Alloys and other metal-rich compounds of Cr are left out in r²SCAN+U, and one of them might lower the mixture."]}, "run_times": {"this_property": ["r²SCAN single point (16 atoms, 60 k-points, spin-polarised): 57 s on 4 vCPUs (Intel Xeon).", "NumPy and SciPy, dipolar sum over the spin density: 14 s on 4 vCPUs (Intel Xeon).", "r²SCAN single point with force-theorem magnetic anisotropy, continued from the converged state, 2 runs (16 atoms, 60 k-points, spin-polarised): 82 s and 3.8 min (480-point k-mesh for the non-self-consistent bands) on 4 vCPUs (Intel Xeon).", "Together these used 25 vCPU-minutes."]}}